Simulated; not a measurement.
{"formula": "Co3ZnC", "space_group": "Pm-3m", "property": "vacancy", "of": {"defect": "C vacancy", "charge": 0}, "method": {"name": "r²SCAN supercell, relaxed in a fixed cell", "program": "dft", "known_error": "In 25 pure metals the vacancy's energy was 0.3 eV from the measured one on average and up to 1.1 eV off; no alloy or metallic compound was checked, and of magnetic compounds only two oxides, whose O vacancies were 0.3 and 0.9 eV too high."}, "notes": ["It is in an antiferromagnetic supercell of 80 atoms that repeats every 10.5 Å.", "The remaining notes are on the crystal's structure and ground state.", "r²SCAN puts the magnetic metals Cr, Fe and Co too low in energy beside many of their compounds, so one that has been made can seem unstable, most of all where that element is among its competing phases.", "r²SCAN can give a metal moments that are too large, or that the real one lacks, and can choose the wrong order."], "caution": "The crystal's structure or ground state is in some doubt; see the notes after the results.", "values": {"formation_energy_with_its_atom_put_in_its_element_eV": -0.21, "the_same_with_no_atom_moved_eV": 0.25, "element_as": "graphite (space group P6_3/mmc)", "change_of_net_moment_muB": 4.2}, "structure": {"cell": {"a": 3.722}, "sites": [["Co", "3c", 0, 0.5, 0.5], ["Zn", "1a", 0, 0, 0], ["C", "1b", 0.5, 0.5, 0.5]], "relaxed_in": "r²SCAN", "starting_structure": "a calculated one from the Materials Project"}, "ground_state": {"method": "r²SCAN", "program": "dft", "energy_above_hull_meV_per_atom": 131, "magnetic_order": "antiferromagnetic", "kind_of_order_is_decided_in_this_method": false}, "notes_on_the_results": {"notes": ["A magnetic order or a slight distortion makes its C atoms unlike, and this is the cheapest that was calculated. Since its energy is below zero, the perfect crystal would give up some C to the element.", "Relaxing moves the nearest atoms: 6 Co by 0.09 Å inwards.", "A learned potential (PET-OMat) gave DFT its first guesses, and found no other low minimum by pushing the atoms around this vacancy. Also relaxed: another C, 0.51 eV higher (its largest move is Co's 0.10 Å). That comparison is only on the relaxation's coarser k-points.", "The remaining notes are on the crystal's structure and ground state.", "Another structure of this formula, one from the Materials Project in space group Pm-3m, which starts out like the crystal and relaxes to a lower minimum, lies 9 meV per atom below the crystal.", "In its magnetic order, a distortion strains the crystal by up to 0.5%, which is averaged out in the structure that is given."]}, "run_times": {"this_property": ["The learned potential PET-OMat, relaxations of a supercell with a vacancy (79 atoms, 2 defect positions): 73 s on 16 vCPUs (AMD EPYC).", "r²SCAN relaxation in a fixed cell, 3 runs (3×3×3 k-mesh, spin-polarised): from 66 s (79 atoms, 5 steps) to 3.1 min (80 atoms, 6 steps) on 16 vCPUs, summing to 6.6 min.", "r²SCAN single point, 4 runs (spin-polarised): from 18 s (20 atoms, 864 k-points) to 7.7 min (79 atoms, 6×6×6 k-mesh) on 16 vCPUs, summing to 12 min.", "r²SCAN single point (20 atoms, 108 k-points, spin-polarised): 11 s on 4 vCPUs (AMD EPYC).", "Together these used 5.2 vCPU-hours.", "Its runs, timed or not, include those on the perfect crystal, but not any shared ones behind its element's energy."]}}